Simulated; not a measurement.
{"formula": "Ti8Ni3Ag", "space_group": "P4/mmm", "property": "electric field gradients and quadrupole couplings", "method": {"name": "r²SCAN", "program": "our DFT code", "known_error": "In our tests on 74 crystals, none a known magnet or with a U, 83 quadrupole couplings lay typically 10% from the measured ones, but small ones can be far off, and in four salts with nearly degenerate d orbitals Fe's Mössbauer splittings were mostly 1.6 to 3 times too large."}, "notes": ["The gradients are for atoms at rest. Vzz is the tensor's principal value of largest size. A coupling is the size of eQVzz/h, for the isotope's tabulated quadrupole moment Q (Stone, IAEA, INDC(NDS)-0833, 2021). A site's number counts its element's sites in the structure's order.", "The gradients are those of the magnetic state, whose order, uneven filling of the orbitals or slight distortion can give a site a gradient or an asymmetry that the structure's symmetry forbids. Where it makes a site's atoms differ, the largest is given. An NQR line leaves out the hyperfine field of that order, which would split it."], "caution": "Some of these results are doubtful; see the notes after them.", "structure": {"cell": {"a": 2.978, "c": 20.474}, "sites": [["Ti", "2g", 0, 0, 0.1634], ["Ti", "2g", 0, 0, 0.313], ["Ti", "2h", 0.5, 0.5, 0.0748], ["Ti", "2h", 0.5, 0.5, 0.4025], ["Ni", "1a", 0, 0, 0], ["Ni", "2h", 0.5, 0.5, 0.2389], ["Ag", "1b", 0, 0, 0.5]], "relaxed_in": "r²SCAN", "starting_structure": "a guess, made by putting other elements into another crystal's structure, and relaxing or resizing it with learned potentials"}, "values": {"sites": {"Ti1": {"Vzz_1e21_V_per_m2": 1.52, "asymmetry": 0.01, "Vzz_axis": "along c", "isotope": "49Ti", "quadrupole_coupling_size_MHz": 9.09, "highest_NQR_line_MHz": 1.95}, "Ti2": {"Vzz_1e21_V_per_m2": 0.8, "asymmetry": 0.01, "Vzz_axis": "along c", "isotope": "49Ti", "quadrupole_coupling_size_MHz": 4.79, "highest_NQR_line_MHz": 1.03}, "Ti3": {"Vzz_1e21_V_per_m2": 1.45, "asymmetry": 0.01, "Vzz_axis": "along c", "isotope": "49Ti", "quadrupole_coupling_size_MHz": 8.68, "highest_NQR_line_MHz": 1.86}, "Ti4": {"Vzz_1e21_V_per_m2": 1.39, "asymmetry": 0.0, "Vzz_axis": "along c", "isotope": "49Ti", "quadrupole_coupling_size_MHz": 8.32, "highest_NQR_line_MHz": 1.78}, "Ni1": {"Vzz_1e21_V_per_m2": -1.56, "asymmetry": 0.0, "isotope": "61Ni", "quadrupole_coupling_size_MHz": 6.11, "highest_NQR_line_MHz": 3.06}, "Ni2": {"Vzz_1e21_V_per_m2": -1.64, "asymmetry": 0.02, "isotope": "61Ni", "quadrupole_coupling_size_MHz": 6.43, "highest_NQR_line_MHz": 3.21}, "Ag": {"Vzz_1e21_V_per_m2": -5.19, "asymmetry": 0.0}}}, "ground_state": {"method": "r²SCAN", "program": "our DFT code", "energy_above_hull_meV_per_atom": 0, "magnetic_order": "antiferromagnetic", "kind_of_order_is_decided_in_this_method": false}, "notes_on_the_results": {"notes": ["The gradient at Ni1 and Ni2 is less sure than the known error says. In our repeats of gradients over 0.3 × 10²¹ V/m² that passed our other checks, our DFT code's and VASP's sizes differed by over a quarter at 17 of 48 sites of Ni and 12 of 44 of Ir, against 4% of all others.", "At Ni1, Ni2 and Ag, a coarser mesh of k-points may change the gradient by up to a quarter, or by 0.04 × 10²¹ V/m² where it is small.", "The remaining notes are on the crystal's structure and ground state.", "The magnetic order is undecided, since the lowest states are too close to rank with confidence. Only some starts reach its moments, and DFT often gives such a metal moments that the real one lacks, so this one's may not be real."]}, "run_times": {"this_property": ["Our DFT code, r²SCAN single point with electric field gradients, 2 runs (24 atoms, spin-polarised): 4.5 min (512 k-points) and 5.6 min (288 k-points) on 16 vCPUs (AMD EPYC)."]}}